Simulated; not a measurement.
{"formula": "Ba3GaAs3", "space_group": "Pnma", "property": "effective masses", "method": {"name": "r²SCAN+rVV10 without spin–orbit coupling or phonons, as the bare bands' conductivity masses, averaged over each edge's carriers at 300 K", "program": "The DFT code and BoltzTraP2 26.3.1", "known_error": "In our tests against HSE06 with spin–orbit coupling, r²SCAN's mean masses were 8% off for the electrons of 12 semiconductors and 13% off for the holes of nine, which were mostly too light."}, "notes": ["A carrier's mass is the harmonic mean over directions.", "The distance to the next band is the least at one k-point, among the states within 0.1 eV of the edge.", "The remaining notes are on the crystal's structure and ground state.", "A crystal with this formula and space group has been made, but this one began from another, predicted structure, and needn't have the same arrangement of atoms."], "caution": "The crystal's structure or ground state is in some doubt; see the notes after the results.", "values": {"electron_mass_mₑ": 0.43, "electron_masses_by_direction_mₑ": {"along b": 0.17, "along c": 1.4, "along a": 2.0}, "electron_density_of_states_mass_mₑ": 0.76, "effective_density_of_conduction_states_at_300_K_per_cm3": 1.7e+19, "conduction_bottom_at": "Γ", "distance_to_the_next_conduction_band_eV": 0.0, "hole_mass_mₑ": 0.81, "hole_masses_by_direction_mₑ": {"along b": 0.36, "along c": 1.4, "along a": 4.1}, "hole_density_of_states_mass_mₑ": 1.3, "effective_density_of_valence_states_at_300_K_per_cm3": 3.7e+19, "valence_top_at": "Γ", "distance_to_the_next_valence_band_eV": 0.0}, "structure": {"cell": {"a": 13.884, "b": 4.557, "c": 14.106}, "sites": [["Ba", "4c", 0.0847, 0.25, 0.1073], ["Ba", "4c", 0.2794, 0.25, 0.3001], ["Ba", "4c", 0.3703, 0.25, 0.9963], ["Ga", "4c", 0.0605, 0.25, 0.7053], ["As", "4c", 0.0339, 0.25, 0.3428], ["As", "4c", 0.0828, 0.25, 0.8805], ["As", "4c", 0.2262, 0.25, 0.6274]], "relaxed_in": "r²SCAN+rVV10", "starting_structure": "a guess, made by putting other elements into another crystal's structure, and relaxing or resizing it with learned potentials"}, "ground_state": {"method": "r²SCAN+rVV10", "program": "dft", "energy_above_hull_meV_per_atom": 42, "magnetic_order": "none"}, "notes_on_the_results": {"notes": ["The remaining notes are on the crystal's structure and ground state.", "The crystal lies 42 meV per atom above another structure of this formula, a measured one (COD 1540503) in space group Pnma too but with its atoms arranged differently.", "At its size, the gap in r²SCAN+rVV10 is typically 20 to 40% too narrow, by our tests, and can be under half the real one."]}, "run_times": {"this_property": ["r²SCAN+rVV10 single point with band energies, 6 runs (28 atoms, 32 k-points): from 34 s (bands at 94 k-points) to 2.5 min (bands at 244 k-points) on 16 vCPUs, summing to 7.6 min.", "BoltzTraP2, band interpolation and Boltzmann transport (28 atoms, 12 bands, 574 irreducible k-points): 14 s on 4 vCPUs (AMD EPYC).", "Together these used 2.0 vCPU-hours."]}}